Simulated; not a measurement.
{"material": "Pt(111) on Si₂N₂O(110) (sinoite structure)", "family": "metal films on covalent crystals", "design": {"metal": "Pt(111)", "substrate": "Si2N2O(110)"}, "interface": "Pt(111) on Si₂N₂O(110) (sinoite structure)", "metal_structure": "fcc", "model": "A clean film on a clean face, at 0 K. It is strained to a common cell with at least six of its atoms to a layer, and never to a smaller one or a multiple of that, even where the two lattices match, so it usually meets the face at many different sites. The work of adhesion is the work to part them, or twice the metal's surface energy if that is less. The contact angle follows from it by the Young–Dupré equation.", "method": "r²SCAN+rVV10 with PAW at 450 eV, in the DFT code. The learned potential PET-MAD searched for the face's reconstruction and the film's placing, and DFT relaxed the lowest that it found, with the ceramic's lower half held and the film's outer layers rigid. There is no dipole correction. Each material's crystal and surface energy, and an insulator's band edges, were calculated once beforehand, and aren't among this design's timed runs.", "check_against_measurements": {"summary": "This method failed its check. The work of adhesion was compared with published wetting, mostly read at second hand. Nearly all is of liquid drops, whose works were divided by 0.78, the median ratio of the liquids' measured tensions to the calculated surface energies. On 27 pairs, changes were 0.65 J/m² off, where 0.45 was allowed and predicting none gives 0.61, and the values were 0.7 J/m² too high on average, perhaps because the measured faces were oxidised. Changes of metal on one crystal were 0.44 off, against 0.70, and changes of crystal 0.92, against 0.36. The angle was not scored, and the height and the barrier are unchecked. Only six of the listed crystals were compared, and no film of Sb, Bi or a compound.", "properties": {}}, "work_of_adhesion_J_per_m2": 1.94, "work_to_part_J_per_m2": 1.94, "work_to_part_before_sides_relax_J_per_m2": 2.96, "work_to_part_by_PET_MAD_J_per_m2": 1.49, "given_back_as_sides_relax_J_per_m2": {"film": 0.21, "ceramic": 0.81}, "contact_angle_degrees": 94, "metal_surface_energy_J_per_m2": 2.1, "ceramic_surface_energy_mean_of_both_faces_J_per_m2": 2.17, "first_layer_above_highest_ceramic_atom_angstrom": 1.9, "first_layer_to_nearest_ceramic_atom": {"Pt–N": {"least_angstrom": 2.05, "mean_angstrom": 2.89, "film_atoms": 15, "film_atoms_near_the_least": 5, "near_means_within_angstrom": 0.35}, "Pt–Si": {"least_angstrom": 2.27, "mean_angstrom": 2.93, "film_atoms": 15, "film_atoms_near_the_least": 4, "near_means_within_angstrom": 0.35}, "Pt–O": {"least_angstrom": 2.58, "mean_angstrom": 3.35, "film_atoms": 15, "film_atoms_near_the_least": 1, "near_means_within_angstrom": 0.35}}, "in_the_top_angstrom_of_a_cell_of_the_bare_face": "1 N, 1 Si and 1 O", "area_angstrom2": 101.0, "film_principal_strains": [0.0469, -0.0361], "angle_as_laid_between_film_shortest_in_plane_bond_and_face_shortest_repeat_degrees": 15.1, "k_mesh": [3, 3, 1], "electron_barrier_with_HSE06_edges_eV": 4.58, "ceramic_HSE06_gap_on_its_mesh_eV": 6.68, "barrier_range_over_the_middle_atoms_eV": 0.43, "barrier_definition": "The bulk's HSE06 conduction edge, lined up on the electrostatic potential at the slab's middle atoms, less the slab's r²SCAN+rVV10 Fermi level. The range is the span of those atoms' line-ups. That span is between single sites of a thin, relaxed slab, and isn't the mean's error. In 173 test designs the innermost atoms alone moved the mean by at most about 0.25 eV.", "bulk_HSE06_and_r2SCAN_edges_seconds_on_16_CPUs": 11, "crystals": ["Si₂N₂O is indexed in Cmc21, with a = 8.867 Å, b = 5.481 Å, c = 4.845 Å, as DFT relaxed it. It started from the Crystallography Open Database's entry 2000185, which PET-MAD relaxed first."], "structure_relaxed_by_PET_MAD": {"cell_angstrom": [[9.69, 0.0, 0.0], [0.0, 10.424, 0.0], [0.0, 0.0, 27.715]], "elements": ["N", "N", "N", "N", "Si", "Si", "Si", "Si", "O", "O", "O", "O", "N", "N", "N", "N", "Si", "Si", "Si", "Si", "Si", "Si", "Si", "Si", "N", "N", "N", "N", "O", "O", "O", "O", "Si", "Si", "Si", "Si", "N", "N", "N", "N", "N", "N", "N", "N", "Si", "Si", "Si", "Si", "O", "O", "O", "O", "N", "N", "N", "N", "Si", "Si", "Si", "Si", "Si", "Si", "Si", "Si", "N", "N", "N", "N", "O", "O", "O", "O", "Si", "Si", "Si", "Si", "N", "N", "N", "N", "Pt", "Pt", "Pt", "Pt", "Pt", "Pt", "Pt", "Pt", "Pt", "Pt", "Pt", "Pt", "Pt", "Pt", "Pt", "Pt", "Pt", "Pt", "Pt", "Pt", "Pt", "Pt", "Pt", "Pt", "Pt", "Pt", "Pt", "Pt", "Pt", "Pt", "Pt", "Pt", "Pt", "Pt", "Pt", "Pt", "Pt", "Pt", "Pt", "Pt", "Pt", "Pt", "Pt", "Pt", "Pt", "Pt", "Pt", "Pt", "Pt", "Pt", "Pt", "Pt", "Pt", "Pt", "Pt", "Pt", "Pt", "Pt", "Pt", "Pt"], "positions_angstrom": [[0.734, 3.495, 5.5], [0.734, 8.707, 5.5], [5.579, 3.495, 5.5], [5.579, 8.707, 5.5], [2.236, 3.856, 5.913], [2.236, 9.068, 5.913], [7.081, 3.856, 5.913], [7.081, 9.068, 5.913], [2.818, 0.126, 6.029], [2.818, 5.338, 6.029], [7.663, 0.126, 6.029], [7.663, 5.338, 6.029], [3.185, 2.692, 6.653], [3.185, 7.904, 6.653], [8.03, 2.692, 6.653], [8.03, 7.904, 6.653], [4.88, 2.925, 6.9], [4.88, 8.137, 6.9], [0.035, 2.925, 6.9], [0.035, 8.137, 6.9], [2.43, 1.242, 7.186], [2.43, 6.454, 7.186], [7.275, 1.242, 7.186], [7.275, 6.454, 7.186], [0.75, 1.427, 7.472], [0.75, 6.64, 7.472], [5.595, 1.427, 7.472], [5.595, 6.64, 7.472], [0.222, 4.005, 8.137], [0.222, 9.217, 8.137], [5.067, 4.005, 8.137], [5.067, 9.217, 8.137], [4.843, 0.339, 8.589], [4.843, 5.551, 8.589], [9.688, 0.339, 8.589], [9.688, 5.551, 8.589], [3.167, 0.718, 8.65], [3.167, 5.931, 8.65], [8.012, 0.718, 8.65], [8.012, 5.931, 8.65], [0.749, 0.489, 10.114], [0.772, 5.699, 10.115], [5.573, 0.556, 10.134], [5.611, 5.723, 10.125], [2.409, 0.918, 10.211], [2.43, 6.13, 10.204], [7.256, 0.907, 10.207], [7.281, 6.09, 10.21], [2.657, 2.449, 10.705], [2.598, 7.686, 10.648], [7.574, 2.382, 10.818], [7.512, 7.607, 10.735], [3.214, 5.044, 11.312], [3.138, 10.256, 11.345], [8.06, 4.985, 11.301], [7.984, 10.203, 11.27], [4.82, 10.473, 11.615], [4.89, 5.246, 11.616], [-0.035, 10.435, 11.578], [0.04, 5.23, 11.597], [2.489, 3.577, 11.887], [2.356, 8.773, 11.856], [7.343, 3.554, 11.928], [7.196, 8.773, 11.833], [0.833, 3.848, 12.235], [0.695, 9.03, 12.226], [5.67, 3.806, 12.167], [5.513, 8.991, 12.112], [0.294, 1.234, 12.574], [0.264, 6.459, 12.619], [5.257, 1.182, 12.732], [5.214, 6.406, 12.719], [4.939, 2.704, 13.28], [4.75, 7.895, 13.223], [9.817, 2.672, 13.282], [9.564, 7.896, 13.255], [3.276, 2.978, 13.264], [3.059, 8.086, 13.234], [8.156, 3.11, 13.433], [7.904, 8.309, 13.299], [12.92, 3.13, 15.327], [10.462, 2.327, 15.439], [17.561, 1.578, 15.15], [15.096, 0.639, 15.346], [13.837, 5.709, 15.49], [11.157, 5.177, 15.481], [8.481, 4.347, 15.266], [15.574, 3.458, 15.315], [14.667, 8.382, 15.451], [12.065, 8.04, 15.19], [9.478, 7.265, 15.494], [16.48, 6.375, 15.461], [12.49, 0.359, 15.493], [9.973, 10.025, 15.462], [17.179, 9.18, 15.136], [14.804, 2.358, 17.698], [12.201, 1.819, 17.716], [9.626, 1.081, 17.746], [16.81, 0.293, 17.43], [15.492, 5.139, 17.685], [12.874, 4.51, 17.706], [10.253, 3.867, 17.73], [17.367, 3.072, 17.679], [16.164, 7.973, 17.738], [13.558, 7.304, 17.736], [10.972, 6.674, 17.715], [18.085, 5.836, 17.602], [14.196, 10.07, 17.697], [11.605, 9.386, 17.665], [9.015, 8.738, 17.752], [16.378, 1.947, 19.949], [13.794, 1.252, 19.949], [11.21, 0.557, 19.949], [8.626, -0.138, 19.949], [17.024, 4.727, 19.949], [14.44, 4.032, 19.949], [11.856, 3.337, 19.949], [9.272, 2.642, 19.949], [17.67, 7.507, 19.949], [15.086, 6.812, 19.949], [12.502, 6.117, 19.949], [9.918, 5.422, 19.949], [15.732, 9.592, 19.949], [13.148, 8.896, 19.949], [10.564, 8.202, 19.949], [13.364, 2.874, 22.215], [10.78, 2.179, 22.215], [17.886, 1.484, 22.215], [15.302, 0.789, 22.215], [14.01, 5.653, 22.215], [11.426, 4.958, 22.215], [8.842, 4.264, 22.215], [15.948, 3.568, 22.215], [14.656, 8.433, 22.215], [12.072, 7.738, 22.215], [9.488, 7.043, 22.215], [16.594, 6.348, 22.215], [12.718, 0.094, 22.215], [10.134, 9.823, 22.215], [17.24, 9.128, 22.215]]}, "structure_relaxed_by_DFT": {"cell_angstrom": [[9.69, 0.0, 0.0], [0.0, 10.424, 0.0], [0.0, 0.0, 27.715]], "elements": ["N", "N", "N", "N", "Si", "Si", "Si", "Si", "O", "O", "O", "O", "N", "N", "N", "N", "Si", "Si", "Si", "Si", "Si", "Si", "Si", "Si", "N", "N", "N", "N", "O", "O", "O", "O", "Si", "Si", "Si", "Si", "N", "N", "N", "N", "N", "N", "N", "N", "Si", "Si", "Si", "Si", "O", "O", "O", "O", "N", "N", "N", "N", "Si", "Si", "Si", "Si", "Si", "Si", "Si", "Si", "N", "N", "N", "N", "O", "O", "O", "O", "Si", "Si", "Si", "Si", "N", "N", "N", "N", "Pt", "Pt", "Pt", "Pt", "Pt", "Pt", "Pt", "Pt", "Pt", "Pt", "Pt", "Pt", "Pt", "Pt", "Pt", "Pt", "Pt", "Pt", "Pt", "Pt", "Pt", "Pt", "Pt", "Pt", "Pt", "Pt", "Pt", "Pt", "Pt", "Pt", "Pt", "Pt", "Pt", "Pt", "Pt", "Pt", "Pt", "Pt", "Pt", "Pt", "Pt", "Pt", "Pt", "Pt", "Pt", "Pt", "Pt", "Pt", "Pt", "Pt", "Pt", "Pt", "Pt", "Pt", "Pt", "Pt", "Pt", "Pt", "Pt", "Pt"], "positions_angstrom": [[0.734, 3.495, 5.5], [0.734, 8.707, 5.5], [5.579, 3.495, 5.5], [5.579, 8.707, 5.5], [2.236, 3.856, 5.913], [2.236, 9.068, 5.913], [7.081, 3.856, 5.913], [7.081, 9.068, 5.913], [2.818, 0.126, 6.029], [2.818, 5.338, 6.029], [7.663, 0.126, 6.029], [7.663, 5.338, 6.029], [3.185, 2.692, 6.653], [3.185, 7.904, 6.653], [8.03, 2.692, 6.653], [8.03, 7.904, 6.653], [4.88, 2.925, 6.9], [4.88, 8.137, 6.9], [0.035, 2.925, 6.9], [0.035, 8.137, 6.9], [2.43, 1.242, 7.186], [2.43, 6.454, 7.186], [7.275, 1.242, 7.186], [7.275, 6.454, 7.186], [0.75, 1.427, 7.472], [0.75, 6.64, 7.472], [5.595, 1.427, 7.472], [5.595, 6.64, 7.472], [0.222, 4.005, 8.137], [0.222, 9.217, 8.137], [5.067, 4.005, 8.137], [5.067, 9.217, 8.137], [4.843, 0.339, 8.589], [4.843, 5.551, 8.589], [9.688, 0.339, 8.589], [9.688, 5.551, 8.589], [3.167, 0.718, 8.65], [3.167, 5.931, 8.65], [8.012, 0.718, 8.65], [8.012, 5.931, 8.65], [0.747, 0.506, 10.117], [0.769, 5.715, 10.118], [5.571, 0.577, 10.139], [5.61, 5.738, 10.126], [2.41, 0.938, 10.201], [2.429, 6.148, 10.192], [7.258, 0.928, 10.2], [7.282, 6.109, 10.203], [2.662, 2.474, 10.681], [2.605, 7.714, 10.611], [7.593, 2.402, 10.811], [7.523, 7.629, 10.719], [3.208, 5.072, 11.318], [3.136, 10.282, 11.351], [8.056, 5.017, 11.317], [7.979, 10.228, 11.277], [4.822, 10.481, 11.609], [4.89, 5.254, 11.606], [-0.037, 10.452, 11.574], [0.042, 5.254, 11.599], [2.481, 3.593, 11.866], [2.351, 8.786, 11.824], [7.344, 3.574, 11.916], [7.197, 8.787, 11.818], [0.824, 3.853, 12.22], [0.693, 9.036, 12.201], [5.666, 3.804, 12.142], [5.51, 8.989, 12.093], [0.301, 1.231, 12.593], [0.299, 6.464, 12.636], [5.267, 1.173, 12.752], [5.23, 6.398, 12.724], [4.936, 2.713, 13.256], [4.743, 7.89, 13.193], [9.803, 2.685, 13.262], [9.58, 7.909, 13.25], [3.278, 2.992, 13.241], [3.054, 8.073, 13.191], [8.145, 3.122, 13.429], [7.922, 8.327, 13.28], [12.931, 3.124, 15.288], [10.469, 2.344, 15.406], [17.54, 1.602, 15.117], [15.06, 0.638, 15.273], [13.852, 5.731, 15.464], [11.19, 5.202, 15.424], [8.506, 4.382, 15.229], [15.575, 3.468, 15.279], [14.663, 8.389, 15.415], [12.058, 8.078, 15.12], [9.471, 7.255, 15.482], [16.498, 6.416, 15.438], [12.469, 0.394, 15.438], [9.964, 10.047, 15.43], [17.181, 9.191, 15.092], [14.787, 2.333, 17.605], [12.178, 1.813, 17.644], [9.604, 1.08, 17.669], [16.789, 0.302, 17.372], [15.487, 5.121, 17.615], [12.862, 4.507, 17.642], [10.242, 3.872, 17.636], [17.355, 3.075, 17.584], [16.161, 7.988, 17.659], [13.555, 7.306, 17.66], [10.988, 6.669, 17.642], [18.081, 5.852, 17.572], [14.176, 10.054, 17.608], [11.595, 9.369, 17.586], [9.001, 8.742, 17.67], [16.379, 1.915, 19.852], [13.795, 1.22, 19.852], [11.211, 0.526, 19.852], [8.627, -0.169, 19.852], [17.025, 4.695, 19.852], [14.441, 4.0, 19.852], [11.857, 3.305, 19.852], [9.273, 2.61, 19.852], [17.671, 7.475, 19.852], [15.087, 6.78, 19.852], [12.503, 6.085, 19.852], [9.919, 5.39, 19.852], [15.733, 9.56, 19.852], [13.149, 8.865, 19.852], [10.565, 8.17, 19.852], [13.364, 2.842, 22.119], [10.781, 2.147, 22.119], [17.886, 1.452, 22.119], [15.302, 0.757, 22.119], [14.01, 5.622, 22.119], [11.427, 4.927, 22.119], [8.843, 4.232, 22.119], [15.948, 3.537, 22.119], [14.656, 8.402, 22.119], [12.072, 7.707, 22.119], [9.489, 7.012, 22.119], [16.594, 6.317, 22.119], [12.718, 0.062, 22.119], [10.135, 9.792, 22.119], [17.24, 9.096, 22.119]]}, "run_times": ["search of a film's placings with PET-MAD (140 atoms): 105 s on 16 vCPUs (Intel Xeon).", "r²SCAN+rVV10 relaxation of a slab, 5 runs (60 to 140 atoms): 80 to 499 s each on 16 vCPUs (AMD EPYC, Intel Xeon).", "r²SCAN+rVV10 levels of a slab (140 atoms): 172 s on 16 vCPUs (Intel Xeon)."]}